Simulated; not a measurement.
{"formula": "Hg2CdZnS4", "space_group": "I-42m", "property": "orbital make-up of the electronic states", "method": {"name": "r²SCAN, with Löwdin's projections of the states", "program": "our DFT code", "known_error": "In our tests on 61 crystals, our DFT code and VASP agreed within 0.05 eV on a centre and 1 point on a share nine times in ten, but another choice of orbitals often changes a share by 10 to 60% of itself, and typically moves a centre by 0.1 eV, or by 0.3 for an early metal's d and 0.7 for a metal's p."}, "notes": ["Our DFT code projects the states on free atoms' orbitals, made orthogonal by Löwdin's method, and our own script averages over energy, so counts and shares are approximate.", "A shell's centre is the mean energy of the middle 80% of its filled states, over all its element's atoms, and its marks are the means around their 10% and 90% points. Its count includes its share of the bonds, so a formally empty shell has one too.", "In our tests against measurement (in arXiv:1505.05245 and arXiv:2007.11150), r²SCAN put the d states of Zn and Cd 1.6 to 3.2 eV too high.", "Energies are from the valence-band top, and states are counted down to −17 eV. A shell may have gaps between its marks, so its centre is a mean and needn't be a level. Weight in a distant band can pull a mark far out, and the centre too.", "The shares of the highest filled and the lowest empty state are means over any states that are degenerate with them. Those within 0.3 eV can differ, since a flatter band nearby can outweigh that state.", "These states are calculated without spin–orbit coupling, which would split Hg 5d."], "caution": "Some of these results are doubtful; see the notes after them.", "values": {"filled_shells": {"Hg 5d": {"electrons_per_atom": 10.0, "centre_eV": -6.29, "lower_mark_eV": -6.7, "upper_mark_eV": -4.6}, "Cd 4d": {"electrons_per_atom": 10.0, "centre_eV": -7.94, "lower_mark_eV": -8.0, "upper_mark_eV": -7.4}, "Zn 3d": {"electrons_per_atom": 10.0, "centre_eV": -6.24, "lower_mark_eV": -6.6, "upper_mark_eV": -5.4}, "S 3p": {"electrons_per_atom": 5.1, "centre_eV": -2.49, "lower_mark_eV": -5.9, "upper_mark_eV": -0.7}}, "shares_within_0.3_eV_of_the_valence_band_top_percent": {"S 3p": 86, "Hg 5d": 9, "Zn 3d": 2, "Cd 4d": 1, "the rest": 2}, "shares_within_0.3_eV_of_the_conduction_band_bottom_percent": {"S 3p": 16, "Hg 5d": 1, "the rest": 83}, "shares_of_the_highest_filled_state_percent": {"S 3p": 86, "Hg 5d": 9, "Zn 3d": 2, "Cd 4d": 1, "the rest": 1}, "shares_of_the_lowest_empty_state_percent": {"S 3p": 4, "the rest": 96}}, "structure": {"cell": {"a": 5.783, "c": 11.514}, "sites": [["Hg", "4d", 0, 0.5, 0.25], ["Cd", "2a", 0, 0, 0], ["Zn", "2b", 0, 0, 0.5], ["S", "8i", 0.2349, 0.2349, 0.3835]], "relaxed_in": "r²SCAN", "starting_structure": "a calculated one from the Alexandria database"}, "ground_state": {"method": "r²SCAN", "program": "our DFT code", "energy_above_hull_meV_per_atom": 24, "magnetic_order": "none"}, "notes_on_the_results": {"notes": ["At the conduction-band bottom the band is so light that few k-points lie near it, so the shares within 0.3 eV of it may be off by 10 points.", "The rest of the states lies in shells that aren't named, such as most elements' outer s, or in no orbital, as between the atoms. At the conduction-band bottom it is so large that the named shells are a poor description. Most metals' empty p shells aren't projected on, so their neighbours' counts and shares take in part of that weight.", "The remaining notes are on the crystal's structure and ground state.", "Without spin–orbit coupling, a narrow gap in r²SCAN of a compound of Sb, Te, Hg or Tl can be too wide as well as too narrow."]}, "run_times": {"this_property": ["Our DFT code, r²SCAN single point with density of states (8 atoms, 6×6×6 k-mesh, 11×11×11 k-mesh for the density of states): 14 s on 16 vCPUs (AMD EPYC)."]}}